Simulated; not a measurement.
{"formula": "La2AgAl7", "space_group": "P4mm", "property": "optical response and colour of a metal", "method": {"name": "r²SCAN", "program": "dft", "known_error": "In our tests on 21 metals, its reflectance near 633 nm missed the measured one by 4 percentage points in the median, but by 19 to 28 in copper, TiN and AuAl₂, and in an earlier test by 38 in VN."}, "notes": ["The spectrum is that of independent particles, without local fields or spin–orbit coupling. The free electrons' damping isn't calculated, but taken as 0.1 eV. The transitions between bands are smeared by 0.1 eV, and their lifetimes, which would smooth peaks and dips, are left out.", "A reflectance is a flat surface's at normal incidence, and the colour is that of its mirror reflection in daylight. They and ε are means over polarisations. The film is free-standing and has that mean ε, and the sunlight is AM1.5G. The sphere is far smaller than the wavelength, and a value for a range is a mean over photon energy. The dip is the lowest clear local minimum from 390 to 750 nm, and its place is only rough.", "r²SCAN misplaces the f levels of La, so the transitions from or to them are unreliable.", "The lowest plasmon is taken as the first energy at which ε₁ rises through zero with an ε₂ under 2, or under 5 if that zero is sharp. The strongest peak of energy loss can lie far higher. Over 8 eV ε₁ often grazes zero, so the plasmon can be many eV wide, and another zero could have counted. Its energy hasn't been tested against measurement."], "structure": {"cell": {"a": 4.36, "c": 11.12}, "sites": [["La", "1a", 0, 0, 0], ["La", "1b", 0.5, 0.5, 0.4911], ["Ag", "1a", 0, 0, 0.619], ["Al", "1a", 0, 0, 0.3905], ["Al", "1b", 0.5, 0.5, 0.1156], ["Al", "1b", 0.5, 0.5, 0.886], ["Al", "2c", 0.5, 0, 0.2506], ["Al", "2c", 0.5, 0, 0.7475]], "relaxed_in": "r²SCAN", "starting_structure": "a guess, made by putting other elements into another crystal's structure, and relaxing or resizing it with learned potentials"}, "values": {"unscreened_plasma_energy_of_free_electrons_eV": 2.53, "least_unscreened_plasma_energy_over_polarisations_eV": 2.03, "polarisation_of_plasmon_and_onset": "across c", "lowest_plasmon_eV": 13.23, "interband_onset_eV": null, "reflectance_percent": {"450 nm": 60, "550 nm": 60, "633 nm": 62, "650 nm": 62}, "permittivity_at_633_nm": {"ε1": -4.0, "ε2": 29}, "dip_in_reflectance": {"wavelength_nm": 480, "reflectance_percent": 57}, "interband_ε2": {"0.5 eV": 103, "0.75 eV": 51, "1 eV": 52, "1.25 eV": 41, "1.5 eV": 32, "2 eV": 28, "3 eV": 18, "5 eV": 6.7}, "plasmonic_quality_−ε1/ε2_at_633_nm": 0.14, "colour_CIELAB": {"L*": 82, "a*": 1, "b*": 1, "C*": 2}, "sunlight_absorbed_by_an_opaque_piece_percent": 37, "daylight_through_a_10_nm_film_percent": 17, "width_of_hyperbolic_range_eV": 0.0, "absorption_of_a_small_sphere_in_water_um2_per_um3": {"400 to 700 nm": 12, "700 to 1350 nm": 3.9}, "mean_interband_ε2_from_800_to_2500_nm": 51}, "ground_state": {"method": "r²SCAN", "program": "dft", "energy_above_hull_meV_per_atom": 0, "magnetic_order": "none"}, "notes_on_the_results": {"notes": ["The free electrons' plasma energy is 2.53 eV (2.7 across c and 2.0 along c). The plasmon is given for light polarised across c, where the crystal conducts best. That polarisation's ε₁ first rises through zero at 0.28 eV, but with an ε₂ of 180 that is too damped to count as a plasmon. The lowest zero that is sharp, or has little loss, is the plasmon at 13.23 eV.", "For light polarised across c, the ε₂ of the transitions between bands is already over 1 at 0.3 eV, the lowest energy that is looked at, so no onset is given. A clear window, in which it stays under 1 just above the plasmon, is looked for only where the plasmon lies under 5 eV.", "At 633 nm, depending on the polarisation, it reflects 63% across c and 59% along c, a contrast of 4 points.", "The absorption of a small sphere of it in water has no strong, clear peak between 0.5 and 5 eV, but rises to 74 μm² per μm³ by 5 eV. The sphere's plasmon needs ε₁ near −3.5 and a small ε₂.", "From 1.00 eV to 1.69 eV, ε₁ is negative for one polarisation and positive for another, and that is the widest of several such stretches. But to count as hyperbolic it has to be larger in size than ε₂ in both, and no such range is 0.05 eV wide. Within that stretch it comes nearest at 1.12 eV, where ε is −4.5 + 49i across c and 4.7 + 49i along c."]}, "run_times": {"this_property": ["r²SCAN single point with independent-particle optics (10 atoms, 294 k-points, 85 empty bands, k·p interpolation between the k-points): 14 min on 4 vCPUs (AMD EPYC)."]}}